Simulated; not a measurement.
{"capacitor": "A film of tetragonal (P4mm) PbZr₀.₅Ti₀.₅O₃ (001), 16 cation planes thick, ending in (Zr,Ti)O₂ below and PbO above, at the polar bulk's lattice, between V(001) electrodes", "model": "It's a periodic stack at 0 K, which starts as one domain with abrupt, coherent interfaces, though the search may move their outermost anions. One slab of the electrode joins the film's top to the next image's bottom, which shorts the capacitor. The cell's area is 31.8 Å², each plane has 2 of the film's cations, and the electrodes are strained onto it. The alloy is one ordered arrangement, with the same composition in every layer, so its gap can differ from a random alloy's. All but three planes at each face of the film move sideways as one, so in its middle the octahedra can't tilt, nor the film polarise in its plane. Each electrode is centred on the fourfold axis of a simple perovskite's cell, and the stack is held to whatever symmetry it has.", "method": "Plane-wave PAW DFT in VASP 6.6.1 at 520 eV, with 6 irreducible k-points, Gaussian smearing of 0.15 eV and no spin. For each face the learned potential PET-MAD proposed structures, from the registries that keep a simple perovskite's fourfold axis, at one orientation of the electrode. Where it found several low ones, they were ranked by three DFT steps each, in a film of 9 cation planes whose middle was held as in the bulk. The whole stack's atoms and its third cell vector were then relaxed in r²SCAN+rVV10, with PET-MAD proposing the steps. Every other method is a single point on that structure. A barrier is the distance from the Fermi level to the film's band edge, extrapolated to its outermost cations along the straight line of the electrostatic potential at its middle's atoms, whose slope is the field. In a polar (001) fluorite that line is fitted with a tail from each face, which falls to 31% a plane, so its field is the one that the middle would have without the faces' distortions. r²SCAN+rVV10's edges are those of a crystal that repeats the film's middle, on a Γ-centred mesh and without spin–orbit coupling. Each other method's edges are those, moved by its difference from r²SCAN+rVV10 in the bulk. r²SCAN+rVV10, PBEsol, LDA and RPBE, whose gaps are too small, are each self-consistent in the whole stack. The values with HSE06's edges keep r²SCAN+rVV10's potential and Fermi level in the stack. HSE06's shift of the bulk's edges is calculated with the PAW file Pb_d, and everything else with Pb_d_GW. The polarisation is the Berry phase of the crystal that repeats the middle, and the displacement field adds the electrons' response to the film's field, by PBEsol's optical permittivity. A layer's offset is null where it lacks a fifth or more of the bulk's anions. A contact is a pair within 1.2 times the sum of its covalent radii, and isn't a bond where anions lie between two metals.", "known_errors": "These ideal interfaces miss our marks against measured ones, which are rough, oxidised and full of defects. Our 52 barriers with HSE06's edges are a mean of 0.6 eV (28%) off, counting three that we couldn't calculate as wholly wrong, and their changes between electrodes 0.47 eV (94%), with 71% of signs right. In GaN the Fermi level always came out too near the valence band, by up to 1.2 eV. In our own tests, HSE06 in the whole stack differed from its edges alone by a mean of 0.15 eV, and by up to 0.7 (25%). An electrode twice as thick moved two stacks' barriers by up to 0.07 eV (3%), and Quantum ESPRESSO matched VASP's PBEsol barriers to a mean of 0.01 eV (under 1%). The barriers' changes on switching also miss our mark. Eight are a mean of 0.7 eV (130%) from measured ones, which is worse than guessing no change. SrRuO₃'s screening length on BaTiO₃ is 2.1 and 3.4 times two measured ones. An electrode twice as thick moved two stacks' changes by 0.05 eV (14 and 10%). The four built-in voltages that we checked against measurements were a mean of 1.3 V (about 190%) off, and two had the wrong sign. These energies have no measured values to be checked against. Faces of nearly the same energy can have very different barriers, and the search can miss a lower one. Between HfO₂, Hf₀.₅Zr₀.₅O₂ and ZrO₂ on one electrode, beyond the usual shift between those films, 30% of the barriers differed by over 0.25 eV (14% of their mean), and the worst by 2.5 eV, which can reverse the change on switching. So such a difference may come from the face that was found, and not from the film or electrode.", "numerical_checks": {"polarised_upwards": "The relaxation took 15 DFT points, and left a largest force of 0.012 eV/Å. A single point with spin ended with moments of up to 1.81 µB, on V, and an energy 0.522 eV a cell lower. A finer k-mesh moves PBEsol's barriers by up to 0.014 eV (0.6% of its gap), and the voltage across the film from 0.438 to 0.419 V (by 4%). Spin moves r²SCAN+rVV10's barriers by up to 0.058 eV (2.1% of its gap), and the voltage across the film from 0.482 to 0.392 V (by 19%).", "polarised_downwards": "The relaxation took 13 DFT points, and left a largest force of 0.024 eV/Å. A single point with spin ended with moments of up to 0.91 µB, on V, and an energy 0.211 eV a cell lower. A finer k-mesh moves PBEsol's barriers by up to 0.065 eV (2.7% of its gap), and the voltage across the film from 1.348 to 1.281 V (by 5%). Spin moves r²SCAN+rVV10's barriers by up to 0.055 eV (1.9% of its gap), and the voltage across the film from 1.573 to 1.521 V (by 3%)."}, "doubts": ["The electrode is strained by up to 5.3%.", "Some of these results are doubtful; see the notes after them."], "the_film's_bulk": {"lattice": "stress-free", "atoms_in_its_cell": 10, "that_cell's_r²SCAN+rVV10_edges_A": [5.64, 5.64, 4.257], "angles_deg": [90.0, 90.0, 90.0], "gaps_eV": {"r²SCAN+rVV10": 2.8, "PBEsol": 2.39, "LDA": 2.34, "RPBE": 2.49, "TASK": 3.41, "HSE06": 3.51}, "the_polar_phase's_r²SCAN+rVV10_polarisation_across_the_film_uC_per_cm2": 84.5, "its_PBEsol_optical_permittivity": 6.25}, "the_electrodes": {"crystal": "bcc V", "face": "V(001)", "r²SCAN+rVV10_bulk_a_b_c_A": [2.979, 2.979, 2.979], "principal_strains_to_fit_the_film_percent": [-5.3, -5.3], "atomic_planes": 6, "atoms_in_its_first_plane": {"V": 4}}, "on_switching": {"about": "Each electrode starts from one registry in both polarities, but this stack has no rotation axis to hold it, so its faces can slide and distort as they relax. The effective screening length is ε₀ times the barrier's change over the displacement field's, and is negative where that bonding outweighs the imperfect screening.", "the_bottom_electrode": {"electron_barrier_with_the_polarisation_pointing_away_less_towards_it_eV": {"the_methods_agree_in_sign": "yes", "PBEsol_on_a_finer_k-mesh": 0.33}}, "the_top_electrode": {"electron_barrier_with_the_polarisation_pointing_away_less_towards_it_eV": {"the_methods_agree_in_sign": "yes", "PBEsol_on_a_finer_k-mesh": 0.54}}, "built-in_voltage_as_the_top's_electron_barrier_less_the_bottom's_interpolated_to_no_displacement_field_V": {"the_methods_agree_in_sign": "yes"}, "mean_of_the_two_electron_barriers_upwards_less_downwards_eV": {"r²SCAN+rVV10": -0.07, "PBEsol": -0.08, "LDA": -0.08, "RPBE": -0.08, "the_methods_agree_in_sign": "yes"}, "energy_polarised_upwards_less_downwards_J_per_m2": {"r²SCAN+rVV10": 0.67, "PBEsol": 1.02, "LDA": 1.38, "RPBE": 0.07, "the_methods_agree_in_sign": "yes", "PBEsol_on_a_finer_k-mesh": 1.05, "r²SCAN+rVV10_with_spin": 0.52}, "r²SCAN+rVV10_voltage_on_the_top_electrode_that_would_make_both_equally_stable_to_first_order_V": -0.43}, "polarised_upwards": {"outcome": "It stays polar, with 105% of the bulk's polarisation across its middle.", "between_the_outermost_cation_planes_A": 32.11, "barriers_at_the_bottom_and_top_eV": {"HSE06's edges on r²SCAN+rVV10's line-up": {"for_electrons": [0.47, 0.96], "for_holes": [3.03, 2.55]}, "r²SCAN+rVV10": {"for_electrons": [0.17, 0.65], "for_holes": [2.63, 2.15]}, "PBEsol": {"for_electrons": [0.05, 0.49], "for_holes": [2.34, 1.9]}, "LDA": {"for_electrons": [0.02, 0.44], "for_holes": [2.31, 1.9]}, "RPBE": {"for_electrons": [0.09, 0.49], "for_holes": [2.4, 1.99]}, "PBEsol_on_a_finer_k-mesh": {"for_electrons": [0.07, 0.49], "for_holes": [2.32, 1.9]}, "r²SCAN+rVV10_with_spin": {"for_electrons": [0.2, 0.59], "for_holes": [2.6, 2.21]}}, "upward_field_in_the_film_MV_per_cm": {"r²SCAN+rVV10": 1.5, "PBEsol": 1.4, "LDA": 1.3, "RPBE": 1.3}, "r²SCAN+rVV10_in_the_middle": {"upward_polarisation_of_its_structure_at_no_field_uC_per_cm2": 88.4, "upward_displacement_field_uC_per_cm2": 89.2, "strain_across_the_film_percent": 0.6}, "r²SCAN+rVV10_cation_planes_from_the_bottom": {"height_A": [0.0, 2.38, 4.29, 6.67, 8.58, 10.95, 12.86, 15.23, 17.14, 19.51, 21.42, 23.79, 25.7, 28.03, 29.94, 32.11], "cations'_offset_above_their_layer's_anions_A": [0.45, 0.51, 0.38, 0.51, 0.38, 0.51, 0.38, 0.51, 0.38, 0.51, 0.38, 0.51, 0.38, 0.47, 0.41, 0.23], "that_offset_in_the_bulk_A": [0.36, 0.48, 0.36, 0.48, 0.36, 0.48, 0.36, 0.48, 0.36, 0.48, 0.36, 0.48, 0.36, 0.48, 0.36, 0.48], "states_at_the_Fermi_level_per_eV_and_cation": [0.11, 0.0031, 0.0048, 0.00011, 0.00018, 4.9e-06, 8.3e-06, 4.9e-06, 2.5e-06, 3.9e-05, 3.6e-05, 0.00046, 0.0014, 0.013, 0.041, 0.27], "cations'_mean_Bader_charge_e": [2.32, 1.39, 2.45, 1.4, 2.45, 1.4, 2.45, 1.4, 2.45, 1.4, 2.45, 1.4, 2.45, 1.39, 2.45, 0.47]}, "r²SCAN+rVV10_interfaces": {"bottom": {"outermost_cations_to_the_electrode's_first_plane_A": 2.36, "that_plane's_buckling_A": 0.02, "outermost_non-metals'_heights_beyond_those_cations_A": {"O": [0.44, 0.44, 0.44, 0.46]}, "contacts_from_the_film_to_the_electrode": [{"pair": "O–V", "per_nm2": 12.6, "shortest_and_mean_A": [1.91, 1.91]}, {"pair": "Ti–V", "per_nm2": 12.6, "shortest_and_mean_A": [2.96, 3.06]}, {"pair": "Zr–V", "per_nm2": 15.7, "shortest_and_mean_A": [3.02, 3.27]}], "Bader_charge_of_the_electrode's_nearer_half_e_per_nm2": 4.33, "outermost_non-metals'_mean_Bader_charges_e": {"O": -1.29}, "search": "Of 8 structures relaxed on PET-MAD, no other was distinct and low enough to try in DFT."}, "top": {"outermost_cations_to_the_electrode's_first_plane_A": 2.39, "that_plane's_buckling_A": 0.71, "outermost_non-metals'_heights_beyond_those_cations_A": {"O": [-0.42, -0.04]}, "contacts_from_the_film_to_the_electrode": [{"pair": "O–V", "per_nm2": 3.1, "shortest_and_mean_A": [1.96, 1.96]}, {"pair": "Pb–V", "per_nm2": 18.9, "shortest_and_mean_A": [2.69, 3.05]}], "Bader_charge_of_the_electrode's_nearer_half_e_per_nm2": 2.11, "outermost_non-metals'_mean_Bader_charges_e": {"O": -1.23}, "search": "PET-MAD relaxed 8 structures, and DFT tried 2. In J/m² over the chosen one, as the mean of both polarities, they had 0.00, 0.24 in r²SCAN+rVV10, roughly, and 0.00, 0.15 on PET-MAD."}}, "r²SCAN+rVV10_structure": {"formula": "Ti8O48Zr8Pb16V24", "cell_A": [[5.64, 0.0, 0.0], [0.0, 5.64, 0.0], [1.41, 1.41, 44.792]], "only_these_atoms_are_printed": "those from 0.7 Å inside the outermost cations' planes to 3.7 Å outside", "atoms_x_y_z_A": "V 4.11 4.07 -2.36; V 4.10 1.28 -2.36; V 1.25 1.29 -2.36; V 1.24 4.06 -2.34; O 4.22 1.40 -0.46; O 1.32 4.14 -0.44; O 1.30 1.38 -0.44; O 4.20 4.12 -0.44; Ti 5.59 2.77 -0.01; Zr 2.77 5.59 0.01; O 0.37 3.19 31.69; O 3.25 0.43 32.07; Pb 0.26 0.10 32.11; Pb 2.92 3.08 32.11; V 3.43 0.61 34.01; V 0.76 3.58 34.55; V 0.46 0.73 34.72; V 3.55 3.28 34.72"}}, "polarised_downwards": {"outcome": "It stays polar, with 85% of the bulk's polarisation across its middle.", "between_the_outermost_cation_planes_A": 31.71, "barriers_at_the_bottom_and_top_eV": {"HSE06's edges on r²SCAN+rVV10's line-up": {"for_electrons": [-0.01, 1.57], "for_holes": [3.55, 1.97]}, "r²SCAN+rVV10": {"for_electrons": [-0.31, 1.26], "for_holes": [3.14, 1.57]}, "PBEsol": {"for_electrons": [-0.32, 1.02], "for_holes": [2.74, 1.39]}, "LDA": {"for_electrons": [-0.33, 0.96], "for_holes": [2.7, 1.41]}, "RPBE": {"for_electrons": [-0.32, 1.05], "for_holes": [2.83, 1.46]}, "PBEsol_on_a_finer_k-mesh": {"for_electrons": [-0.26, 1.02], "for_holes": [2.68, 1.4]}, "r²SCAN+rVV10_with_spin": {"for_electrons": [-0.31, 1.21], "for_holes": [3.14, 1.62]}}, "r²SCAN+rVV10_in_the_middle": {"upward_polarisation_of_its_structure_at_no_field_uC_per_cm2": -71.9, "upward_displacement_field_uC_per_cm2": -69.2, "strain_across_the_film_percent": -1.0}, "r²SCAN+rVV10_cation_planes_from_the_bottom": {"height_A": [0.0, 1.81, 4.13, 6.04, 8.34, 10.26, 12.56, 14.48, 16.77, 18.69, 20.99, 22.92, 25.2, 27.16, 29.38, 31.71], "cations'_offset_above_their_layer's_anions_A": [-0.14, -0.43, -0.29, -0.41, -0.3, -0.4, -0.3, -0.4, -0.3, -0.4, -0.3, -0.39, -0.31, -0.37, -0.35, -2.03], "that_offset_in_the_bulk_A": [-0.36, -0.48, -0.36, -0.48, -0.36, -0.48, -0.36, -0.48, -0.36, -0.48, -0.36, -0.48, -0.36, -0.48, -0.36, -0.48], "states_at_the_Fermi_level_per_eV_and_cation": [0.37, 0.013, 0.15, 0.0047, 0.0039, 0.0002, 5e-05, 6e-06, 4.3e-06, 6e-06, 5.3e-05, 0.00016, 0.0019, 0.0067, 0.029, 0.42], "cations'_mean_Bader_charge_e": [1.87, 1.39, 2.46, 1.4, 2.47, 1.4, 2.46, 1.4, 2.47, 1.4, 2.46, 1.4, 2.46, 1.4, 2.4, 0.34]}, "r²SCAN+rVV10_interfaces": {"bottom": {"outermost_cations_to_the_electrode's_first_plane_A": 1.91, "that_plane's_buckling_A": 0.0, "outermost_non-metals'_heights_beyond_those_cations_A": {"O": [-0.14, -0.14, -0.14, -0.14]}, "contacts_from_the_film_to_the_electrode": [{"pair": "O–V", "per_nm2": 12.6, "shortest_and_mean_A": [2.04, 2.05]}, {"pair": "Ti–V", "per_nm2": 15.7, "shortest_and_mean_A": [2.72, 2.85]}, {"pair": "Zr–V", "per_nm2": 15.7, "shortest_and_mean_A": [2.79, 2.89]}], "Bader_charge_of_the_electrode's_nearer_half_e_per_nm2": 2.45, "outermost_non-metals'_mean_Bader_charges_e": {"O": -1.32}, "search": "Of 8 structures relaxed on PET-MAD, no other was distinct and low enough to try in DFT."}, "top": {"outermost_cations_to_the_electrode's_first_plane_A": 2.33, "that_plane's_buckling_A": 0.08, "outermost_non-metals'_heights_beyond_those_cations_A": {"O": [2.02, 2.03]}, "contacts_from_the_film_to_the_electrode": [{"pair": "O–V", "per_nm2": 31.4, "shortest_and_mean_A": [2.0, 2.02]}, {"pair": "Pb–V", "per_nm2": 25.2, "shortest_and_mean_A": [3.02, 3.07]}], "this_face_has_reacted": "The electrode took 2 of the film's O in each cell, against 2 of its cations in a plane.", "Bader_charge_of_the_electrode's_nearer_half_e_per_nm2": 9.16, "outermost_non-metals'_mean_Bader_charges_e": {"O": -1.35}, "search": "PET-MAD relaxed 8 structures, and DFT tried 2. In J/m² over the chosen one, as the mean of both polarities, they had 0.00, 0.24 in r²SCAN+rVV10, roughly, and 0.00, 0.15 on PET-MAD."}}, "r²SCAN+rVV10_structure": {"formula": "O48Pb16Ti8Zr8V24", "cell_A": [[5.64, 0.0, 0.0], [0.0, 5.64, 0.0], [1.41, 1.41, 43.817]], "only_these_atoms_are_printed": "those from 0.7 Å inside the outermost cations' planes to 3.7 Å outside", "atoms_x_y_z_A": "V 0.03 0.03 -3.49; V 2.85 2.85 -3.49; V 0.03 2.85 -3.35; V 2.86 0.04 -3.29; V 4.28 4.23 -1.91; V 4.28 1.46 -1.91; V 1.41 4.23 -1.91; V 1.41 1.46 -1.91; Ti 0.02 2.84 -0.01; Zr 2.85 0.03 0.01; O 4.30 1.48 0.14; O 4.29 4.20 0.14; O 1.39 4.21 0.14; O 1.38 1.47 0.14; Pb 0.07 0.11 31.71; Pb 2.93 2.89 31.71; O 0.16 2.98 33.73; O 2.95 0.13 33.73; V 4.38 1.56 34.00; V 1.55 1.54 34.03; V 4.36 4.37 34.03; V 1.56 4.38 34.07"}}, "notes_on_the_results": {"doubts": ["With the film polarised upwards, in r²SCAN+rVV10 a band edge at a face is within 0.3 eV of the Fermi level or past it, so carriers may spill into the film and screen it more than they would with the true gap.", "With the film polarised downwards, the top face reacted in the search and isn't abrupt, as the electrode took 2 of the film's O in each cell, against 2 of its cations in a plane.", "With the film polarised downwards, in r²SCAN+rVV10 a band edge at a face is past the Fermi level, so carriers have spilled into the film. ", "Spin moves one of its differences of energy by 0.31 eV a cell (by 23%), as is shown beside it."]}, "run_times": ["r²SCAN+rVV10 relaxation of the film's bulk crystal in VASP (10 atoms): 1,257 s on 32 vCPUs (AMD EPYC).", "r²SCAN+rVV10, PBEsol, LDA, RPBE, TASK band edges of the film's bulk crystal in VASP (10 atoms): 85 s on 32 vCPUs (Intel Xeon).", "r²SCAN+rVV10, HSE06 band edges of the film's bulk crystal in VASP (10 atoms): 693 s on 32 vCPUs (Intel Xeon).", "r²SCAN+rVV10 Berry phases and PBEsol optical permittivity of the film's bulk crystal in VASP (10 atoms): 936 s on 32 vCPUs (AMD EPYC).", "r²SCAN+rVV10 relaxation of an electrode's bulk crystal in VASP (2 atoms): 310 s on 16 vCPUs (AMD EPYC).", "search for an interface's structure with the learned potential PET-MAD, 4 runs (58 to 60 atoms): 28 to 50 s each on 8 vCPUs (AMD EPYC).", "first relaxation of a capacitor with the learned potential PET-MAD, 4 runs (68 to 104 atoms): 14 to 22 s each on 8 vCPUs (AMD EPYC, Intel Xeon).", "r²SCAN+rVV10 relaxation of a capacitor in VASP, with steps from PET-MAD, 7 runs (68 to 104 atoms): 1,920 to 10,659 s each on 32 vCPUs (AMD EPYC, Intel Xeon).", "r²SCAN+rVV10 single point of a capacitor in VASP, with Bader charges by critic2, 2 runs (104 atoms): 1,448 to 1,996 s each on 32 vCPUs (AMD EPYC, Intel Xeon).", "PBEsol, LDA, RPBE single points of a capacitor in VASP, 2 runs (104 atoms): 1,937 to 2,188 s each on 32 vCPUs (AMD EPYC, Intel Xeon).", "PBEsol single point of a capacitor in VASP, 2 runs (104 atoms): 1,722 to 1,802 s each on 32 vCPUs (AMD EPYC, Intel Xeon).", "r²SCAN+rVV10 single point of a capacitor with spin in VASP, 2 runs (104 atoms): 4,270 to 8,342 s each on 32 vCPUs (AMD EPYC).", "single points of a capacitor in VASP, with no result, 2 runs: 1,889 to 2,150 s each on 32 vCPUs (AMD EPYC, Intel Xeon).", "r²SCAN+rVV10 band edges and Berry phase of a crystal that repeats the film's middle in VASP, 2 runs (10 atoms): 83 to 91 s each on 32 vCPUs (Intel Xeon)."]}